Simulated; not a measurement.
{"formula": "C17H10AgF5N4O2", "space_group": "P-1", "property": "point defect", "of": {"defect": "C vacancy", "site": ["C", "2i", 0.1164, 0.5436, 0.4143]}, "method": {"name": "DD-RSH-CAM supercell at one k-point, with the atoms held where r²SCAN+rVV10 left them after a search in PBEsol, and corrected for its size", "program": "VASP 6.6.1, with our DFT code for the band gap and the permittivities, and pydefect 0.10.1 for the correction"}, "notes": ["The remaining notes are on the crystal's structure and ground state.", "r²SCAN+rVV10 puts Cu's and Ag's filled d levels too high, so such a compound's gap is typically 0.6 to 1.1 eV too narrow, and can close."], "caution": "Some of these results are doubtful; see the notes after them.", "structure": {"cell": {"a": 5.419, "b": 10.325, "c": 14.999, "alpha": 73.44, "beta": 87.53, "gamma": 83.77}, "sites": [["Ag", "2i", 0.1696, 0.0417, 0.3881], ["C", "2i", 0.0252, 0.3615, 0.0094], ["C", "2i", 0.0862, 0.3774, 0.5635], ["C", "2i", 0.1164, 0.5436, 0.4143], ["C", "2i", 0.1485, 0.586, 0.9347], ["C", "2i", 0.1706, 0.446, 0.9452], ["C", "2i", 0.1985, 0.6913, 0.6297], ["C", "2i", 0.2061, 0.4204, 0.4769], ["C", "2i", 0.2249, 0.811, 0.8236], ["C", "2i", 0.2452, 0.7846, 0.1863], ["C", "2i", 0.2658, 0.8386, 0.2726], ["C", "2i", 0.3011, 0.6755, 0.8659], ["C", "2i", 0.3329, 0.884, 0.0961], ["C", "2i", 0.3813, 0.8855, 0.7575], ["C", "2i", 0.4024, 0.6062, 0.6146], ["C", "2i", 0.4236, 0.3395, 0.4525], ["C", "2i", 0.4633, 0.3718, 0.1621], ["C", "2i", 0.4715, 0.2004, 0.498], ["O", "2i", 0.08, 0.9152, 0.2852], ["O", "2i", 0.4632, 0.8029, 0.3149], ["N", "2i", 0.1585, 0.8212, 0.5805], ["N", "2i", 0.3246, 0.8751, 0.516], ["N", "2i", 0.3231, 0.298, 0.2274], ["N", "2i", 0.4028, 0.1686, 0.2685], ["H", "2i", 0.044, 0.2542, 0.0147], ["H", "2i", 0.0468, 0.8599, 0.8379], ["H", "2i", 0.0566, 0.6565, 0.6818], ["H", "2i", 0.157, 0.2856, 0.6151], ["H", "2i", 0.2029, 0.5757, 0.3463], ["H", "2i", 0.298, 0.4028, 0.9012], ["H", "2i", 0.3311, 0.9921, 0.7233], ["H", "2i", 0.3444, 0.1475, 0.5498], ["H", "2i", 0.3818, 0.4746, 0.1303], ["H", "2i", 0.4188, 0.4997, 0.6534], ["F", "2i", 0.0109, 0.7606, 0.173], ["F", "2i", 0.1768, 0.9978, 0.0734], ["F", "2i", 0.3426, 0.8285, 0.0251], ["F", "2i", 0.3918, 0.665, 0.1962], ["F", "2i", 0.4409, 0.0831, 0.8937]], "relaxed_in": "r²SCAN+rVV10", "starting_structure": "a measured one from the Crystallography Open Database"}, "values": {"stable_charges": null, "transition_levels": null}, "ground_state": {"method": "r²SCAN+rVV10", "program": "our DFT code", "energy_above_hull_meV_per_atom": 345, "magnetic_order": "none"}, "notes_on_the_results": {"notes": ["Charges from +2 to −2 were calculated, in a supercell of 156 atoms whose images lie 10.8 Å apart. There, at one mean-value k-point, away from Γ, VASP relaxed nine defect structures with PBEsol, and then, with r²SCAN+rVV10, the best at each charge that the defect held. A relaxation stops, often at its first step in the second functional, once it is predicted to gain under 4 meV more in the first or 8 meV in the second, and that gain is counted. One that runs out of steps may have up to 50 meV left. The size correction (after Kumagai and Oba) uses a static permittivity of 3.1 to 4.7 by axis. Of three sites it is on the one that is lowest at a charge of 0, by 0.74 and 2.20 eV in PBEsol. Its other charges were started only there, and on another site its levels may differ. Of the 17 sites that C has, only three were calculated.", "VASP then ran DD-RSH-CAM on two of the defect's structures and on the perfect cell, with the atoms held. Those are the states that were stable in r²SCAN or might become so, and the hybrid hasn't tested any other charge. The valence-band top is the perfect cell's highest level, moved by r²SCAN's step from its k-point to the true top, and the gap of 4.6 eV is DD-RSH-CAM's by our DFT code. DD-RSH-CAM's share of exact exchange falls from 100% at short range to 32% at long range, which is the inverse of the crystal's electronic permittivity, and is half way between at 0.4 Å.", "Its levels in DD-RSH-CAM aren't settled, since at a charge of −1 a carrier has a wide orbital, which in so small a cell gains up to 0.5 eV too much by exchange with itself.", "Counting from the valence-band top, the study from r²SCAN+rVV10's energies, in HSE06's gap of 2.8 eV, has no level in the gap.", "These further numbers aren't settled. By DD-RSH-CAM's own states, at 0 and −1, (0/−1) lies 0.15 eV below the conduction-band bottom. The energy of so spread an electron depends on the cell. At its one k-point, the perfect crystal's lowest empty level lies 0.16 eV above the conduction-band bottom, and the electron gains up to 0.48 eV by exchange with itself.", "The remaining notes are on the crystal's structure and ground state.", "Its volume ends 7% smaller than in the measured structure from which it began. The calculation leaves out thermal and zero-point expansion."], "on_the_method": {"known_error": "This sort of defect wasn't checked systematically, but donors' levels deeper than 0.1 eV were 0.4 eV from measured ones on average, and anion vacancies' 0.2 eV."}}, "run_times": {"this_property": ["Our DFT code, r²SCAN DFPT permittivity and Born charges with their ground state (78 atoms, 24 k-points, further k-points of its own for the field's response): 4.4 min on 16 vCPUs (AMD EPYC).", "Our DFT code, RPA@r²SCAN dielectric matrix at one q-point with its ground state (78 atoms, 2 k-points, 3,336 empty bands, 100 eV screening cutoff): 8.2 min on 16 vCPUs (Intel Xeon).", "Our DFT code, DD-RSH-CAM single point (78 atoms, 8 k-points): 3.1 min on 32 vCPUs (AMD EPYC).", "Our DFT code, r²SCAN single point, 2 runs (78 atoms): 12 s (18 k-points) and 31 s (60 k-points) on 16 vCPUs (AMD EPYC).", "Our DFT code, r²SCAN single point with band energies, 3 runs (78 atoms): from 19 s (30 k-points, bands at 4 k-points) to 37 s (18 k-points, bands at 57 k-points) on 16 vCPUs, summing to 84 s.", "Our DFT code, HSE06 single point (78 atoms, 8 k-points): 3.4 min on 32 vCPUs (Intel Xeon).", "Our DFT code, r²SCAN DFPT Γ-point phonons, permittivity and Born charges with their ground state (78 atoms, 24 k-points, further k-points of its own for the field's response): 9.3 min on 16 vCPUs (AMD EPYC).", "pydefect, finite-size charge corrections, 8 runs: 2 to 4 s each on 4 vCPUs, summing to 21 s.", "Its runs, timed or not, include those on the perfect crystal, and the semilocal search for the defect's structures."]}}